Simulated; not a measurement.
{"formula": "RbTlSiSe3", "space_group": "C2/m", "property": "orbital make-up of the electronic states", "method": {"name": "r²SCAN+rVV10, with Löwdin's projections of the states", "program": "our DFT code", "known_error": "In our tests on 61 crystals, our DFT code and VASP agreed within 0.05 eV on a centre and 1 point on a share nine times in ten, but another choice of orbitals often changes a share by 10 to 60% of itself, and typically moves a centre by 0.1 eV, or by 0.3 for an early metal's d and 0.7 for a metal's p."}, "notes": ["Our DFT code projects the states on free atoms' orbitals, made orthogonal by Löwdin's method, and our own script averages over energy, so counts and shares are approximate.", "A shell's centre is the mean energy of the middle 80% of its filled states, over all its element's atoms, and its marks are the means around their 10% and 90% points. Its count includes its share of the bonds, so a formally empty shell has one too.", "Energies are from the valence-band top, and states are counted down to −17 eV. A shell may have gaps between its marks, so its centre is a mean and needn't be a level. Weight in a distant band can pull a mark far out, and the centre too.", "The shares of the highest filled and the lowest empty state are means over any states that are degenerate with them. Those within 0.3 eV can differ, since a flatter band nearby can outweigh that state.", "The rest of the states lies in shells that aren't named, such as most elements' outer s, or in no orbital, as between the atoms. Most metals' empty p shells aren't projected on, so their neighbours' counts and shares take in part of that weight.", "These states are calculated without spin–orbit coupling, which would split Rb 4p, Se 4p and Tl 6p.", "The remaining notes are on the crystal's structure and ground state.", "The gap in r²SCAN+rVV10 is typically 20 to 30% too narrow, by our tests."], "structure": {"cell": {"a": 13.192, "b": 6.948, "c": 9.682, "beta": 123.85}, "sites": [["Rb", "4i", 0.2045, 0, 0.827], ["Tl", "4i", 0.3951, 0, 0.607], ["Si", "4i", 0.1146, 0, 0.1845], ["Se", "4g", 0, 0.2485, 0], ["Se", "4i", 0.1078, 0, 0.4092], ["Se", "4i", 0.3042, 0, 0.2419]], "relaxed_in": "r²SCAN+rVV10", "starting_structure": "a calculated one from the Open Quantum Materials Database"}, "values": {"filled_shells": {"Rb 4p": {"electrons_per_atom": 6.0, "centre_eV": -10.47, "lower_mark_eV": -10.6, "upper_mark_eV": -10.3}, "Tl 6s": {"electrons_per_atom": 1.9, "centre_eV": -4.04, "lower_mark_eV": -5.4, "upper_mark_eV": -0.5}, "Tl 6p": {"electrons_per_atom": 1.0, "centre_eV": null, "lower_mark_eV": null, "upper_mark_eV": -0.6}, "Si 3p": {"electrons_per_atom": 2.3, "centre_eV": null, "lower_mark_eV": null, "upper_mark_eV": -2.4}, "Se 4p": {"electrons_per_atom": 4.6, "centre_eV": -1.91, "lower_mark_eV": -5.2, "upper_mark_eV": -0.5}}, "shares_within_0.3_eV_of_the_valence_band_top_percent": {"Se 4p": 75, "Tl 6s": 17, "Tl 6p": 4, "Si 3p": 1, "the rest": 3}, "shares_within_0.3_eV_of_the_conduction_band_bottom_percent": {"Se 4p": 31, "Tl 6p": 25, "Si 3p": 8, "Tl 6s": 1, "the rest": 35}, "shares_of_the_highest_filled_state_percent": {"Se 4p": 68, "Tl 6s": 24, "Tl 6p": 4, "the rest": 3}, "shares_of_the_lowest_empty_state_percent": {"Se 4p": 30, "Tl 6p": 26, "Si 3p": 9, "Tl 6s": 1, "the rest": 35}}, "ground_state": {"method": "r²SCAN+rVV10", "program": "our DFT code", "energy_above_hull_meV_per_atom": 0, "magnetic_order": "none"}, "notes_on_the_results": {"notes": ["Part of Tl 6p lies far down, among the s bands, which pull its lower mark down to −12.6 eV, and can pull its centre too, which comes out at −3.26 eV, so neither is given as a value.", "Part of Si 3p lies far down, among the s bands, which pull its lower mark down to −12.7 eV, and can pull its centre too, which comes out at −5.76 eV, so neither is given as a value.", "The highest energy at which Rb 4p holds most of the states is −10.55 eV, with no empty range between that and the next filled states."]}, "run_times": {"this_property": ["Our DFT code, r²SCAN+rVV10 single point with density of states (12 atoms, 5×5×5 k-mesh, 10×10×10 k-mesh for the density of states): 1.7 min on 16 vCPUs (Intel Xeon)."]}}